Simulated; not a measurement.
{"formula": "ZnMn2SnO6", "space_group": "R3", "property": "dielectric response", "method": {"name": "r²SCAN+U (U = 1.7 eV on Mn) finite displacements for the vibrations and the Born charges, by forces and Berry phases, and HSE06 perturbation theory for the electronic permittivity, at 0 K, in its magnetic order", "program": "dft", "known_error": "In our tests of this method on magnetic insulators in which HSE06 gave a value, most of them with a U, the electronic permittivity was typically 5% from the measured one (12 crystals, whose mean errors reached 10%), and the static one typically 7% (15, many measured at room temperature, whose mean errors reached 21%)."}, "notes": ["Perturbation theory here doesn't take r²SCAN with spin, so the electronic permittivity is HSE06's, on the same structure.", "The indices and the reflectance, at normal incidence, hold well below the gap and above the vibrations, and the polarisability is by Clausius and Mossotti's relation. A single permittivity is a mean over directions, and the single index and the reflectance follow from the mean electronic permittivity. The principal indices are listed lowest first, and the birefringence is their spread.", "Tensors have x along a and y in the plane of a and b, and a Born tensor is that of the atom at its site's listed position, with a row for each direction of the field. An element's sites are numbered in the structure's order.", "The listed frequencies are harmonic, at Γ and transverse, with each degenerate set given once. Stability away from Γ wasn't calculated.", "The static permittivity is for a cell that keeps its shape, so it leaves out any part from a piezoelectric strain.", "The values leave out spin–orbit coupling.", "The remaining notes are on the crystal's structure and ground state.", "In our tests on oxides, the gap in r²SCAN with a U missed measured ones by 0.5 eV on average, and was about as often too wide as too narrow.", "r²SCAN+U can choose the wrong magnetic order, or give one to a crystal that really has none."], "caution": "Some of these results are doubtful; see the notes after them.", "structure": {"cell": {"a": 5.172, "c": 14.081}, "sites": [["Zn", "3a", 0, 0, 0], ["Mn", "3a", 0, 0, 0.2112], ["Mn", "3a", 0, 0, 0.7251], ["Sn", "3a", 0, 0, 0.5186], ["O", "9b", 0.0356, 0.6971, 0.2818], ["O", "9b", 0.0405, 0.376, 0.7905]], "relaxed_in": "r²SCAN+U (U = 1.7 eV on Mn)", "starting_structure": "a calculated one from the Alexandria database"}, "values": {"static_permittivity": 16.5, "electronic_permittivity": 6.49, "ionic_permittivity": 10.0, "refractive_index": 2.55, "principal_refractive_indices": [2.487, 2.579, 2.579], "birefringence": 0.092, "reflectance_below_the_gap": 0.19, "electronic_polarisability_Å3_per_formula_unit": 16.8, "static_permittivity_tensor": [[15.2, 0, 0], [0, 15.2, 0], [0, 0, 19.1]], "electronic_permittivity_tensor": [[6.65, 0, 0], [0, 6.65, 0], [0, 0, 6.18]], "born_charges_e": [{"site": "Zn", "mean": 2.55, "tensor": [[2.32, -0.14, 0], [0.14, 2.32, 0], [0, 0, 3.02]]}, {"site": "Mn1", "mean": 3.55, "tensor": [[3.84, -0.82, 0], [0.82, 3.84, 0], [0, 0, 2.97]]}, {"site": "Mn2", "mean": 2.78, "tensor": [[2.76, -0.41, 0], [0.41, 2.76, 0], [0, 0, 2.81]]}, {"site": "Sn", "mean": 3.93, "tensor": [[4.64, -0.25, 0], [0.25, 4.64, 0], [0, 0, 2.51]]}, {"site": "O1", "mean": -2.1, "tensor": [[-2.11, 0.78, -0.1], [0.45, -2.53, 0.41], [-0.08, 0.98, -1.65]]}, {"site": "O2", "mean": -2.17, "tensor": [[-2.09, -0.34, 0.09], [-1.09, -2.32, -0.81], [-0.23, -0.69, -2.12]]}], "infrared_active_frequencies_cm-1": [127, 173, 174, 206, 228, 255, 310, 357, 377, 384, 423, 476, 477, 499, 511, 537, 611, 619], "permittivity_that_each_adds": [0.62, 2.49, 0.19, 0.28, 0.33, 0.65, 1.63, 0.08, 0.0, 0.02, 0.39, 2.27, 0.07, 0.23, 0.76, 0.0, 0.02, 0.0], "other_optical_frequencies_cm-1": [], "highest_polar_longitudinal_frequency_cm-1": 637}, "ground_state": {"method": "r²SCAN+U", "program": "dft", "energy_above_hull_meV_per_atom": 88, "magnetic_order": "ferromagnetic"}, "notes_on_the_results": {"notes": ["Of the 10.0 that the ions add to the mean permittivity, 2.49 comes from the vibration at 173 cm⁻¹ (kinetic energy 44% O, 33% Mn and 14% Sn), 2.27 from that at 476 cm⁻¹ (77% O and 21% Mn) and 1.63 from that at 310 cm⁻¹ (66% O, 19% Sn and 13% Mn). The lowest vibration that adds 0.1 or more is at 127 cm⁻¹ (71% Zn, 14% Mn and 13% Sn), and adds 0.62. The polar vibrations' mean frequency, weighted by what each adds and taken over inverse squares, is 233 cm⁻¹.", "The lowest optical vibration's kinetic energy is 71% Zn, 14% Mn and 13% Sn, and the highest one's 100% O.", "Where the gap without exact exchange is narrow or closed, as it is here, HSE06's electronic permittivity can be far off.", "For comparison, the crystal was relaxed again and calculated wholly in PBEsol, with a U of 3.9 eV on Mn. Its volume there is 0.3% larger. Its gap on the k-mesh is then 0.68 eV. That gives a mean electronic permittivity of 9.77 and a static one of 19.8, with the lowest vibration at 123 cm⁻¹. That relaxation, and any run in PBEsol with phonons or Berry phases, count in this record's times, but not in its values."]}, "run_times": {"this_property": ["r²SCAN+U finite-difference Γ-point phonons with their ground state (10 atoms, 6×6×6 k-mesh, spin-polarised): 2.8 min on 16 vCPUs (Intel Xeon).", "r²SCAN+U single point with Berry-phase polarisation (10 atoms, 7×7×7 k-mesh, spin-polarised): 21 s on 4 vCPUs (AMD EPYC).", "r²SCAN+U single point with Berry-phase polarisation, 20 runs (10 atoms, 7×7×7 k-mesh, spin-polarised): 18 to 78 s each on 16 vCPUs, summing to 8.3 min.", "HSE06 single point (10 atoms, 98 k-points, spin-polarised): 25 s on 16 vCPUs (AMD EPYC).", "HSE06 DFPT permittivity and Born charges with their ground state (10 atoms, 98 k-points, further k-points of its own for the field's response, spin-polarised): 3.5 min on 32 vCPUs (AMD EPYC).", "PBEsol+U single point, 3 runs (10 atoms, spin-polarised): from 10 s (98 k-points) to 30 s (8×8×8 k-mesh) on 4 vCPUs (AMD EPYC), summing to 60 s.", "PBEsol+U relaxation (10 atoms, 196 k-points, spin-polarised, 6 steps): 12 s on 16 vCPUs (AMD EPYC).", "PBEsol+U single point with band energies (10 atoms, 7×7×7 k-mesh, bands at 249 k-points, spin-polarised): 21 s on 16 vCPUs (AMD EPYC).", "PBEsol+U single point with band energies, 2 runs (10 atoms, 7×7×7 k-mesh, spin-polarised): 22 s (bands at 15 k-points) and 25 s (bands at 38 k-points) on 4 vCPUs (AMD EPYC).", "PBEsol+U DFPT Γ-point phonons, permittivity and Born charges with their ground state (10 atoms, 7×7×7 k-mesh, further k-points of its own for the field's response, spin-polarised): 99 s on 16 vCPUs (AMD EPYC).", "Together these used 5.7 vCPU-hours."]}}